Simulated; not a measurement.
{"formula": "YPuO4", "space_group": "P4/mmm", "property": "electric field gradients and quadrupole couplings", "method": {"name": "r²SCAN+U (U = 1 eV on Pu)", "program": "dft", "known_error": "In our tests on 74 crystals, none a known magnet or with a U, 83 quadrupole couplings lay typically 10% from the measured ones, but small ones can be far off, and in four salts with nearly degenerate d orbitals Fe's Mössbauer splittings were mostly 1.6 to 3 times too large."}, "notes": ["The gradients are for atoms at rest. Vzz is the tensor's principal value of largest size. A coupling is the size of eQVzz/h, for the isotope's tabulated quadrupole moment Q (Stone, IAEA, INDC(NDS)-0833, 2021).", "Spin–orbit coupling is left out, which can move the gradients at and beside Pu. In our tests it moved some heavy elements' by next to nothing, and Bi's in Bi₂Se₃ by over half.", "The gradients are those of the magnetic state, whose order, uneven filling of the orbitals or slight distortion can give a site a gradient or an asymmetry that the structure's symmetry forbids. Where it makes a site's atoms differ, the largest is given. An NQR line leaves out the hyperfine field of that order, which would split it.", "The remaining notes are on the crystal's structure and ground state.", "r²SCAN+U can choose the wrong magnetic order, or give one to a crystal that really has none."], "caution": "Some of these results are doubtful; see the notes after them.", "values": {"sites": {"Y": {"Vzz_1e21_V_per_m2": -2.16, "asymmetry": 0.0}, "Pu": {"Vzz_1e21_V_per_m2": null}, "O": {"Vzz_1e21_V_per_m2": -3.66, "asymmetry": 0.89, "Vzz_axis": "at right angles to c", "isotope": "17O", "quadrupole_coupling_size_MHz": 2.27, "highest_NQR_line_MHz": 0.61}}}, "structure": {"cell": {"a": 3.749, "c": 5.341}, "sites": [["Y", "1a", 0, 0, 0], ["Pu", "1d", 0.5, 0.5, 0.5], ["O", "4i", 0, 0.5, 0.2619]], "relaxed_in": "r²SCAN+U (U = 1 eV on Pu)", "starting_structure": "a calculated one, made by putting other elements into a structure from the Materials Project or the Crystallography Open Database and relaxing it with the learned potential PET-OMat"}, "ground_state": {"method": "r²SCAN+U", "program": "dft", "energy_above_hull_meV_per_atom": 41, "magnetic_order": "ferromagnetic", "kind_of_order_is_decided_in_this_method": false}, "notes_on_the_results": {"notes": ["In 10²¹ V/m², Vzz comes out as +9.26 (asymmetry 0.00) at Pu. That isn't given as a value, since the f shell may be partly filled, and this calculation can't be relied on for which of its orbitals are filled.", "By Löwdin's projections, O's p orbital along the axis of Vzz holds 1.68 electrons, and the two across it 1.58 each on average. These counts move charge from anions to cations, so they compare only between sites with like neighbours, and to about 0.03 electron. In our tests an imbalance of under 0.2 electron followed the gradient poorly.", "Where the asymmetry is near 1, Vzz's sign and axis say little.", "The remaining notes are on the crystal's structure and ground state.", "The crystal lies 41 meV per atom above another structure of this formula, one from OQMD in space group R-3m.", "The ground state's moments on plutonium are the spins alone, without the orbital moments that spin–orbit coupling brings. The real moments on plutonium, and their order, may be quite different, or they may vanish.", "The magnetic order is undecided, since the lowest states are too close to rank with confidence.", "The gap depends on the order: in r²SCAN+U and on the same k-points, another state, with opposed spins and no net moment, has a gap that is 0.17 eV wider.", "The electrons with a U may settle in several states, and this is the lowest that a search found in this cell."]}, "run_times": {"this_property": ["r²SCAN+U single point with electric field gradients (6 atoms, 512 k-points, spin-polarised): 29 s on 4 vCPUs (Intel Xeon).", "r²SCAN+U single point (6 atoms, 512 k-points, spin-polarised): 33 s on 4 vCPUs (Intel Xeon).", "Together these used 4.1 vCPU-minutes."]}}